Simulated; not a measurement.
{"step": "Hf–O + H₂O → Hf–OH + H–O", "site": "one of the stack's own Hf–O bonds", "place": "3.0 Å into the amorphous HfO₂ from interface 1, amorphous InGa₃Zn₂O₈ under amorphous HfO₂", "stack": "amorphous HfO₂ on amorphous InGa₃Zn₂O₈", "series": ["the reactions of one bond (at Hf164–O117, one of the stack's own Hf–O bonds) in a stack of amorphous HfO₂ on amorphous InGa₃Zn₂O₈, by the reagent", "the step X–Y + H₂O → X–OH + H–Y (X and Y are the bond's own atoms), at the bonds of one interface in a stack of amorphous HfO₂ on amorphous InGa₃Zn₂O₈, at interface 1, amorphous InGa₃Zn₂O₈ under amorphous HfO₂"], "model": "The clean cell has 260 atoms and is 11.0 × 11.0 Å in the plane. It repeats 14 Å of amorphous InGa₃Zn₂O₈ and 12 Å of amorphous HfO₂, with no vacuum. The periodic stack has 14 Å of amorphous InGa₃Zn₂O₈ and 12 Å of amorphous HfO₂, with two abrupt interfaces and no hydrogen. Both glasses were melted and quenched together, with walls to keep their cations from mixing, on the learned potential NEP89, and then annealed on the learned potential PET-MAD, while a restraint kept the layers from polarising along the normal. This one was chosen from 8 that r²SCAN relaxed, by their energies, gaps, built-in fields and odd coordinations. It was quenched as InGaZnO₄, and Ga then replaced half of the In, evenly in depth and on the sites with fewer neighbours. r²SCAN aged it by keeping whichever of 601 local disturbances lowered it, and relaxed its atoms and its period at a fixed area. The glass rearranged on that replacement, with atoms moving by up to 2.3 Å, so a site may have other neighbours than in the InGaZnO₄ stack. It is one model of many possible local structures.", "method": "Plane-wave PAW DFT in our DFT code, with waves that fade out about a cutoff of 510 eV and end at 561, the one k-point (¼, ¼, ¼) and 0.01 eV of Gaussian smearing. A model of springs sketched routes for this step, with its possible partners and the sides from which they meet. A learned potential followed those, and proposed 3 routes. The meta-GGA r²SCAN took a single point at each one's top, and relaxed the ends of each, with all atoms free in a fixed lattice. It ran a climbing-image nudged elastic band of five inner images on 3 of them, and the one with about the lowest top is given, with a preference for the named bonds and for low ends. The screened hybrid HSE06 then relaxed that route's ends and band again. The values in the double range-separated hybrid HISS are single points on HSE06's structures. The values in r²SCAN+rVV10 and the GGA RPBE are single points on r²SCAN's structures. The periodic images of each stage's fitted dipole are removed by this study's own model of layered dielectrics. Every functional's start, top and end were solved with a search for lower electronic states. This is one step at one site of one model, and another mechanism can be lower. The energies have no vibrations, tunnelling or temperature.", "known_errors": "Against 10 measured activation energies of H₂'s reaction with dangling bonds and of the H's loss, with zero-point terms, HSE06 was 0.35 eV off on average (16% of their size). That missed our marks, but beat predicting no change between like cases. The others' mean misses were: HISS 0.36 eV (17%), r²SCAN 0.39 eV (18%). At the Si and Ge of a channel, its barriers counted from H₂ in the gas were on average 0.33 eV too low (21%), and its energies to free an H atom 0.48 eV too high (18%). Some of the measured barriers count from H₂ dissolved in the oxide, which could move that first error by 0.1 eV (6%) either way. Those are all in Si, SiGe, SiC or SiO₂, and no other material's, passivant's or step's energy was checked. In 162 cases drawn at random, a wider search from another seed found a top over 0.1 eV lower in r²SCAN for 11, by up to 1.05 eV (65% of its barrier). In 124 cases, VASP's r²SCAN barrier on the same structures differed by 0.01 eV on average (0.9%).", "notes": ["In HSE06 the program warned that an end may lie above its minimum, which would make the barrier from it too low.", "In HSE06 and r²SCAN an atom over 5 Å away moves by over 0.4 Å between the ends, so the energies may include a change in the stack itself.", "In HSE06 the path dips at least 0.13 eV under its start on that side of the top, so the barrier from that dip is higher.", "In r²SCAN another route's start, with the reactants placed otherwise, lies 0.15 eV under this one's, so the barrier from there is that much higher.", "In r²SCAN another route's end, with the products placed otherwise, lies 0.53 eV under this one's, so the barrier from there is that much higher."], "conventions": "The reaction energy is the end's less the start's. Each is this route's own local minimum, with the reactants or the products side by side, and their lowest form can lie well under it. Atoms keep their numbers in the clean stack, but for added ones and the site's own H, which follow those, and z runs across the layers. Each near atom is given in one periodic image, so a bond may cross the cell's edge. An IAO charge is an atom's charge in our DFT code's intrinsic atomic orbitals.", "bonds_in_HSE06": {"broken": ["Ga2–O195", "In28–O132", "Zn57–O261", "O117–Hf164", "O261–H263"], "formed": ["In28–O257", "Zn57–O193", "O67–Hf145", "O117–H263", "Hf146–O261", "Hf164–O261"]}, "barrier_eV": {"HSE06": 1.01, "HISS": 0.97, "r²SCAN": 1.09, "r²SCAN+rVV10": 1.09, "RPBE": 1.28}, "reverse_barrier_eV": {"HSE06": 0.7, "HISS": 0.7, "r²SCAN": 0.79, "r²SCAN+rVV10": 0.79, "RPBE": 0.93}, "reaction_energy_eV": {"HSE06": 0.31, "HISS": 0.27, "r²SCAN": 0.3, "r²SCAN+rVV10": 0.3, "RPBE": 0.35}, "eV over the neutral site alone and H₂O in the gas": {"start": {"HSE06": 0.32, "HISS": 0.12, "r²SCAN": 0.07, "r²SCAN+rVV10": -0.19, "RPBE": 1.22}, "top": {"HSE06": 1.33, "HISS": 1.09, "r²SCAN": 1.17, "r²SCAN+rVV10": 0.9, "RPBE": 2.49}, "end": {"HSE06": 0.63, "HISS": 0.39, "r²SCAN": 0.38, "r²SCAN+rVV10": 0.11, "RPBE": 1.56}}, "agreement_of_the_functionals": {"spread_of_the_barrier": "0.31 eV, or 31% of HSE06's barrier", "all_give_the_reaction_energy_one_sign": true}, "paths": {"HSE06": {"distance_along_it_angstrom": [0.0, 0.08, 2.13, 3.81, 6.03, 7.93, 9.81], "uncorrected_energy_eV": [0.0, 0.0, -0.13, 0.06, 1.01, 0.86, 0.32], "lengths_angstrom": {"Ga2–O195": [2.03, 2.03, 2.03, 2.02, 2.02, 2.08, 2.49], "In28–O132": [2.22, 2.22, 2.22, 2.22, 2.23, 2.24, 2.69], "In28–O257": [3.66, 3.66, 3.79, 3.74, 3.77, 3.37, 2.29], "Zn57–O193": [2.6, 2.59, 2.41, 2.67, 2.72, 2.77, 2.23], "Zn57–O261": [2.06, 2.06, 2.18, 2.02, 2.33, 3.11, 3.09], "O67–Hf145": [2.9, 2.91, 2.97, 2.78, 2.64, 2.51, 2.4], "O117–Hf164": [2.28, 2.28, 2.35, 2.26, 2.32, 3.11, 3.51], "O117–H263": [2.67, 2.67, 1.94, 1.49, 1.34, 1.36, 1.0], "Hf146–O261": [4.18, 4.2, 4.67, 3.83, 2.36, 2.24, 2.28], "Hf164–O261": [4.41, 4.43, 4.79, 4.21, 3.42, 2.63, 2.16], "O261–H263": [0.98, 0.98, 0.97, 0.99, 1.03, 1.04, 1.52]}}, "r²SCAN": {"distance_along_it_angstrom": [0.0, 1.12, 2.39, 3.51, 4.95, 6.55, 8.07], "uncorrected_energy_eV": [0.0, 0.07, 0.71, 1.09, 0.95, 0.51, 0.3], "lengths_angstrom": {"Ga2–O195": [2.03, 2.02, 2.01, 2.01, 2.04, 2.09, 2.45], "In28–O132": [2.23, 2.22, 2.23, 2.22, 2.23, 2.25, 2.63], "In28–O257": [3.66, 3.71, 3.64, 3.71, 3.63, 3.3, 2.33], "Zn57–O193": [2.57, 2.68, 2.93, 3.02, 2.8, 2.64, 2.21], "Zn57–O261": [2.06, 2.08, 2.75, 2.91, 2.87, 3.18, 3.08], "O67–Hf145": [2.86, 2.77, 2.76, 2.75, 2.55, 2.48, 2.39], "O117–Hf164": [2.28, 2.27, 2.26, 2.29, 2.54, 3.21, 3.52], "O117–H263": [2.68, 2.76, 2.33, 2.07, 1.5, 1.03, 1.0], "Hf146–O261": [4.17, 3.74, 3.44, 2.76, 2.23, 2.21, 2.27], "Hf164–O261": [4.42, 4.22, 4.12, 3.73, 3.21, 2.28, 2.17], "O261–H263": [0.99, 0.96, 0.97, 0.96, 1.0, 1.41, 1.54]}}}, "hydrogen's_vibrations_in_r²SCAN": {"moving_atoms_with_all_others_held": ["H263"], "harmonic_modes_per_cm": {"start": [853, 1251, 3201], "top": [455, 1071, 3648], "end": [703, 1249, 2935]}, "note": "The top's unstable mode needs atoms that are held here, so it isn't among these, and the top's zero-point term keeps a mode too many.", "zero_point_energy_to_add_eV": {"barrier": {"H": -0.008, "D": -0.006}, "reverse_barrier": {"H": 0.018, "D": 0.013}, "reaction_energy": {"H": -0.026, "D": -0.018}}}, "rates": {"about": "Estimates as (kT/h) exp(−barrier/kT), with any zero-point term above, and with no entropy or tunnelling. They are for atoms that already lie as at that end, so the supply of a reactant isn't in them. A barrier under 0.15 eV has none, nor has a path with no top between its ends, or an end that is held or that lies over a dip. The isotope ratio is from the harmonic partition functions of the modes above. An error of 0.1 eV is a factor of 18 at 125 °C, and of 6 at 400 °C.", "forward at 125 °C": {"log10_per_second": {"r²SCAN": -0.8, "r²SCAN+rVV10": -0.8, "RPBE": -3.2}, "spread_in_decades": 2.4, "rate_over_that_with_D_for_every_moving_H": 1.0}, "forward at 400 °C": {"log10_per_second": {"r²SCAN": 5.0, "r²SCAN+rVV10": 5.0, "RPBE": 3.6}, "spread_in_decades": 1.4, "rate_over_that_with_D_for_every_moving_H": 0.9}, "reverse at 125 °C": {"log10_per_second": {"HSE06": 3.8, "HISS": 3.8, "r²SCAN": 2.7, "r²SCAN+rVV10": 2.7, "RPBE": 0.9}, "spread_in_decades": 2.9, "rate_over_that_with_D_for_every_moving_H": 0.8}, "reverse at 400 °C": {"log10_per_second": {"HSE06": 7.8, "HISS": 7.8, "r²SCAN": 7.1, "r²SCAN+rVV10": 7.1, "RPBE": 6.0}, "spread_in_decades": 1.8, "rate_over_that_with_D_for_every_moving_H": 0.9}}, "electrons_in_HSE06": {"gap of amorphous InGa₃Zn₂O₈, eV": 2.86, "start": {"iao_charges": {"O261": -0.83, "H262": 0.37, "H263": 0.36, "O117": -0.82, "Hf164": 1.61}}, "top": {"iao_charges": {"O261": -0.76, "H262": 0.36, "H263": 0.36, "O117": -0.8, "Hf164": 1.6}}, "end": {"iao_charges": {"O261": -0.78, "H262": 0.36, "H263": 0.36, "O117": -0.79, "Hf164": 1.59}}}, "ends_in_HSE06": {"start": [{"atom": "O261", "bonds_angstrom": {"H263": 0.983, "H262": 0.989, "Zn57": 2.059}, "bond_angles_degrees": [99.6, 103.4, 107.9]}, {"atom": "H262", "bonds_angstrom": {"O261": 0.989}}, {"atom": "H263", "bonds_angstrom": {"O261": 0.983}}, {"atom": "O117", "bonds_angstrom": {"Hf178": 2.087, "Hf174": 2.135, "Hf164": 2.282}, "bond_angles_degrees": [99.4, 105.2, 128.9]}, {"atom": "Hf164", "bonds_angstrom": {"O221": 1.993, "O248": 2.081, "O88": 2.086, "O198": 2.108, "O201": 2.264, "O117": 2.282}}], "end": [{"atom": "O261", "bonds_angstrom": {"H262": 0.97, "Hf164": 2.161, "Hf146": 2.284}, "bond_angles_degrees": [86.4, 97.3, 116.3]}, {"atom": "H262", "bonds_angstrom": {"O261": 0.97}}, {"atom": "H263", "bonds_angstrom": {"O117": 0.997}}, {"atom": "O117", "bonds_angstrom": {"H263": 0.997, "Hf178": 2.095, "Hf174": 2.167}, "bond_angles_degrees": [98.6, 99.7, 136.4]}, {"atom": "Hf164", "bonds_angstrom": {"O221": 1.969, "O248": 2.013, "O88": 2.076, "O198": 2.11, "O261": 2.161, "O201": 2.373}}]}, "near_atoms_in_HSE06_angstrom": {"start": {"H263": [1.33, -0.55, -1.73], "O261": [0.68, 0.17, -1.59], "O117": [-0.01, -1.03, 0.54], "H262": [0.22, -0.17, -0.78], "Hf178": [1.94, -1.77, 0.67], "Hf164": [-0.29, -0.32, 2.69], "O73": [0.97, 2.04, 0.91], "Hf174": [-1.81, -2.06, 0.04], "Zn57": [1.7, 1.81, -0.89], "O130": [-2.81, -0.54, -0.83], "O193": [2.98, 0.03, 0.51], "O198": [-1.56, 1.33, 2.42], "Hf146": [-0.86, 2.88, 1.19], "O257": [-1.08, -2.05, -2.11], "O113": [2.57, -1.59, -1.36], "O84": [-2.13, 2.08, -0.25], "O201": [-1.82, -1.86, 2.05], "O88": [1.37, -1.59, 2.59], "O85": [0.4, 2.83, -1.87], "Zn41": [-1.43, 2.31, -2.05], "O248": [1.15, 0.94, 3.51], "O137": [1.49, -3.71, 0.13], "Zn51": [0.14, -2.31, -3.52], "Hf143": [-3.91, 1.13, -0.52], "Hf144": [4.1, -0.22, -1.28], "O210": [-1.35, -3.99, -0.26], "O227": [1.07, 1.26, -4.07], "O221": [-0.9, -1.2, 4.37], "Ga12": [2.42, 0.16, -4.49], "O212": [3.82, -0.41, -3.46], "O202": [1.85, -1.35, 5.14], "O195": [-5.03, 0.57, -2.39], "Ga2": [-5.27, -0.88, -3.78], "In28": [-3.72, -3.7, -4.03], "O132": [-5.14, -4.94, -5.2], "Hf145": [2.62, -1.49, 8.65], "O67": [1.36, 0.94, 9.59]}, "top, those over 0.1 Å from the start": {"H263": [0.0, 0.0, 0.0], "O261": [-0.22, 0.92, -0.4], "O117": [0.04, -1.21, 0.58], "H262": [-0.99, 0.7, -0.94], "Hf164": [-0.24, -0.42, 2.75], "O73": [1.2, 2.38, 0.9], "Zn57": [1.75, 2.05, -0.88], "O198": [-1.49, 1.22, 2.31], "Hf146": [-0.81, 2.71, 1.03], "O84": [-2.34, 2.3, -0.37], "Zn41": [-1.54, 2.51, -2.16], "O221": [-0.85, -1.28, 4.43], "O67": [1.45, 0.76, 9.57]}, "end, those over 0.1 Å from the start": {"H263": [-0.07, -0.51, -0.16], "O261": [-0.45, 0.62, 0.78], "O117": [0.05, -1.47, -0.39], "H262": [-1.33, 0.64, 0.39], "Hf178": [1.95, -1.77, 0.43], "Hf164": [-0.31, -0.1, 2.81], "O73": [1.2, 2.53, 0.94], "Hf174": [-1.96, -2.19, 0.0], "Zn57": [1.96, 1.9, -0.66], "O193": [2.91, 0.14, 0.32], "O198": [-1.62, 1.55, 2.76], "Hf146": [-0.79, 2.83, 1.27], "O257": [-1.6, -2.39, -2.59], "O113": [2.69, -1.61, -1.48], "O84": [-2.23, 2.16, -0.17], "O201": [-1.67, -1.81, 1.9], "O88": [1.24, -1.37, 2.28], "O85": [0.5, 2.43, -1.82], "Zn41": [-1.41, 2.27, -1.95], "O248": [1.13, 1.12, 3.51], "Zn51": [0.03, -2.4, -3.59], "Hf144": [4.17, -0.2, -1.4], "O227": [1.06, 1.09, -4.03], "O221": [-1.11, -1.06, 4.34], "O212": [3.91, -0.28, -3.54], "O202": [1.62, -1.21, 4.9], "O195": [-4.95, 0.69, -2.31], "Ga2": [-5.45, -1.01, -4.06], "In28": [-3.16, -3.55, -3.79], "O132": [-5.0, -5.0, -5.13], "Hf145": [2.54, -1.36, 8.76], "O67": [1.48, 0.66, 9.48]}}, "other_routes_in_r²SCAN": ["Its top lies 0.47 eV under the given one's, and in it O84–H262 also breaks.", "Its top lies 0.26 eV over the given one's."], "run_times": ["r²SCAN relaxation in our DFT code (260 atoms): 227 s on 16 vCPUs (AMD EPYC).", "r²SCAN single point with a search for lower states in our DFT code, 4 runs (260 to 263 atoms): 201 to 315 s each on 32 vCPUs (AMD EPYC).", "sketches of the reaction's routes from a model of springs: 5 s on 2 vCPUs (AMD EPYC).", "searches for saddles and their ends with a learned potential, and not DFT (263 atoms): 104 s on one shared H100.", "r²SCAN single point in our DFT code, 3 runs (263 atoms): 94 to 123 s each on 16 vCPUs (AMD EPYC).", "r²SCAN relaxation of a reaction's end in our DFT code, 7 runs (263 atoms): 234 to 670 s each on 16 vCPUs (AMD EPYC, Intel Xeon).", "r²SCAN elastic band in our DFT code, 3 runs (263 atoms): 803 to 1,127 s each on 32 vCPUs (AMD EPYC).", "HSE06 relaxation in our DFT code (260 atoms): 405 s on 32 vCPUs (AMD EPYC).", "HSE06 single point with a search for lower states in our DFT code (260 atoms): 1,134 s on 32 vCPUs (AMD EPYC).", "HSE06 relaxation of a reaction's end in our DFT code (263 atoms): 22 s on one H200.", "HSE06 relaxation of a reaction's end in our DFT code (263 atoms): 27 s on one H100.", "HSE06 elastic band in our DFT code (263 atoms): 214 s on one H100.", "HSE06 single point with a search for lower states in our DFT code, 3 runs (263 atoms): 60 to 66 s each on one H200.", "HISS single point with a search for lower states in our DFT code, 3 runs (263 atoms): 81 to 92 s each on one H200.", "HISS single point with a search for lower states in our DFT code (260 atoms): 1,857 s on 32 vCPUs (Intel Xeon).", "RPBE single point with a search for lower states in our DFT code, 4 runs (260 to 263 atoms): 121 to 189 s each on 32 vCPUs (AMD EPYC).", "r²SCAN+rVV10 single point with a search for lower states in our DFT code, 4 runs (260 to 263 atoms): 151 to 167 s each on 32 vCPUs (AMD EPYC).", "r²SCAN displacements of hydrogen in our DFT code, 3 runs (263 atoms): 244 to 370 s each on 16 vCPUs (AMD EPYC)."]}